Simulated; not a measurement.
{"property": "how strain changes a hop's barrier", "host": "zinc-blende GaAs", "formula": "GaAs", "defect": "an interstitial Ti", "symbol": "Ti_i", "method": "Plane-wave PAW DFT, in a supercell of 256 sites with one k-point away from Γ, Gaussian smearing of 0.01 eV and no symmetry, at 0 K and without vibrations, dispersion or spin–orbit coupling. The starts are the lowest form and the highest saddle of the lowest path for long-range travel that a search with elastic bands had found in r²SCAN, without strain and with an older build. r²SCAN relaxed the atoms to 0.005 eV/Å without strain, and to 0.01 at each strain of the series. The saddle, to twice those forces, came from a minimum-mode search that tested its curvature and order once but not its ends, and was mostly followed by relaxations across that mode and our own Newton steps along it. HSE06 and PBEsol each moved the atoms again, without strain. Each method has its own lattice and elastic constants, and its cutoff's middle is 450 eV in r²SCAN, 390 eV in HSE06 and 390 eV in PBEsol. Each relaxed cell was searched for lower electronic states, with an open shell's net spin held. A strained one starts from the unstrained structure and magnetic order, so another form may come lower under strain. Dipoles come from the stress less the perfect supercell's, averaged over the defect's own symmetry. Charged formation energies have Kumagai and Oba's correction, with r²SCAN's static permittivity and its slope in the strain. Their dipoles take the band edge's own slope, in place of the program's estimated offset. A barrier is a plain difference of energies.", "known_error": "This kind missed its check against measurements. The main methods missed five measured migration volumes, all small, by 93% of their mean size on average. Only one was in a host with a gap, germanium, where r²SCAN has the right sign but over twice the size. No saddle's anisotropy was checked. A migration volume can depend on the supercell's size, mostly in oxides and Ge. In r²SCAN a larger supercell changed 13 of 77 migration volumes by over 10% and 0.5 Å³, with a median of 19% among those. Ten of them were among the 32 in oxides, and two among the five in Ge.", "definitions": "Strain and stress are positive in tension. The conventional cell's a lies along x and its b in the plane of x and y, and tensors are listed as xx, yy, zz, yz, xz and xy. The elastic dipole is minus the formation energy's slope in the strain, with the atoms' chemical potentials fixed. The relaxation volume is that energy's slope in the pressure, where 1 Å³ is 6.24 meV/GPa. It's the crystal's change of volume at a fixed number of sites. An atom's listed neighbours are only its nearest, and may leave out bonds that are over about a tenth longer. A charged defect's values depend on where its electrons go, and have the Fermi level tied to the valence band's top unless they name the conduction band. Where a strain splits either edge, dipoles and slopes take its mean. The barrier is the saddle's energy over the lowest form's, which needn't lie beside it, and leaves out the defect's formation. The migration dipole is the saddle's less the mean over the lowest form's orientations, and a positive migration volume means that pressure raises the barrier. Under biaxial strain the crystal is a film on the named plane with a free face, and under uniaxial stress a bar along the named direction with free sides, both by linear elasticity. Slopes are for the printed orientation under each equivalent plane or direction. The series takes at each sign the one that lowers the energy most, as if the defect could turn, and does so for the form and the saddle separately, so it gives the easiest copy of this hop, which needn't be enough for long-range travel. The barrier's slopes hold only while a strain splits the lowest form's orientations by less than kT.", "notes": ["This charge needn't be the stable one at a given Fermi level."], "host_crystal": {"space_group": "F-43m", "a_b_c_Å": {"r²SCAN": [5.668, 5.668, 5.668], "HSE06": [5.684, 5.684, 5.684], "PBEsol": [5.659, 5.659, 5.659]}, "volume_per_atom_Å3": {"r²SCAN": 22.76, "HSE06": 22.95, "PBEsol": 22.66}, "bulk_modulus_GPa": {"r²SCAN": 72, "HSE06": 72, "PBEsol": 69}, "elastic_constants_in_r²SCAN_GPa": {"C11": 117, "C12": 50, "C44": 60}, "band_gap_eV": {"r²SCAN": 0.96, "HSE06": 1.28, "PBEsol": 0.43}, "gap_under_pressure_meV_per_GPa": {"r²SCAN": 110.7, "HSE06": 117.0, "PBEsol": 107.0}}, "lowest_form": {"charge": 2, "net_spin_μB": 2, "structure_in_r²SCAN": {"point_group_within_0.04_Å": "3m", "in_words": "One Ti lies between the sites, with 4 Ga at 2.65 to 2.70 Å and 6 As at 2.79 to 2.88 Å. The largest moments, in μB, are 1.43 on Ti.", "nearest_atoms_Å": ["Ti 0.00 0.00 0.00", "Ga 1.56 -1.48 1.56", "Ga -1.48 1.56 1.56", "Ga 1.56 1.56 -1.47", "Ga -1.56 -1.56 -1.56", "As -2.79 0.00 0.00", "As 0.00 -2.79 0.00", "As 0.00 0.00 -2.79", "As 2.88 0.02 0.02", "As 0.02 2.88 0.02", "As 0.02 0.02 2.88"]}, "Bader_charges_and_volumes_in_r²SCAN": "Ti +1.25 e and 12.0 Å³; the perfect host's As -0.77 e and 28.9 Å³; the perfect host's Ga +0.77 e and 16.6 Å³", "elastic_dipole_eV": {"r²SCAN": [7.4, 7.4, 7.4, 0.3, 0.3, 0.3], "HSE06": [7.2, 7.2, 7.2, 0.3, 0.3, 0.3], "PBEsol": [6.2, 6.2, 6.2, 0.3, 0.3, 0.3]}, "relaxation_volume_Å3": {"r²SCAN": 16.3, "HSE06": 15.9, "PBEsol": 14.4}, "relaxation_volume_with_the_Fermi_level_at_the_conduction_band_Å3": {"r²SCAN": 51.8, "HSE06": 53.4, "PBEsol": 48.7}}, "saddle": {"charge": 2, "net_spin_μB": 2, "structure_in_r²SCAN": {"point_group_within_0.04_Å": "m", "in_words": "One Ti lies between the sites, with 3 As at 2.50 to 2.54 Å and 3 Ga at 2.55 to 2.66 Å. The host's other largest moves are Ga by 0.33 Å. The largest moments, in μB, are 1.35 on Ti.", "nearest_atoms_Å": ["Ti 0.00 0.00 0.00", "As -0.64 2.37 -0.48", "As 2.37 -0.64 -0.48", "As -0.62 -0.62 2.38", "Ga 0.91 0.91 -2.21", "Ga -2.29 0.92 0.98", "Ga 0.92 -2.29 0.98"]}, "Bader_charges_and_volumes_in_r²SCAN": "Ti +1.23 e and 12.7 Å³", "elastic_dipole_eV": {"r²SCAN": [12.5, 12.5, 11.4, -0.8, -0.8, -1.1], "HSE06": [12.1, 12.1, 11.1, -1.1, -1.1, -1.1], "PBEsol": [11.9, 11.9, 10.2, -0.3, -0.3, 0.1]}, "relaxation_volume_Å3": {"r²SCAN": 26.9, "HSE06": 26.2, "PBEsol": 26.2}, "relaxation_volume_with_the_Fermi_level_at_the_conduction_band_Å3": {"r²SCAN": 62.4, "HSE06": 63.7, "PBEsol": 60.4}}, "hop": {"largest_moves_between_its_ends": "Ti by (1.4, 1.4, 1.4) Å", "barrier_eV": {"r²SCAN": 1.32, "HSE06": 1.36, "PBEsol": 1.27}, "migration_dipole_eV": {"r²SCAN": [5.1, 5.1, 4.0, -0.8, -0.8, -1.1], "HSE06": [4.9, 4.9, 4.0, -1.1, -1.1, -1.1], "PBEsol": [5.6, 5.6, 4.0, -0.3, -0.3, 0.1]}, "migration_volume_Å3": {"r²SCAN": 10.6, "HSE06": 10.3, "PBEsol": 11.7}, "slopes_of_the_barrier": {"meV_per_%_of_biaxial_strain": {"(0 0 1)": {"r²SCAN": -68, "HSE06": -65, "PBEsol": -77}, "(0 1 0), (1 0 0)": {"r²SCAN": -48, "HSE06": -47, "PBEsol": -46}}, "meV_per_%_of_strain_under_uniaxial_stress": {"[1 1 0]": {"r²SCAN": -23, "HSE06": -21, "PBEsol": -38}, "[1 -1 0]": {"r²SCAN": -44, "HSE06": -43, "PBEsol": -37}, "[1 0 -1], [0 1 -1]": {"r²SCAN": -31, "HSE06": -34, "PBEsol": -26}, "[0 1 1], [1 0 1]": {"r²SCAN": -16, "HSE06": -12, "PBEsol": -19}}}, "classical_rates_with_an_assumed_prefactor_of_1e13_per_s": {"at_400_°C": {"log10_of_hops_per_s": {"r²SCAN": 3.1, "HSE06": 2.8, "PBEsol": 3.5}, "factor_at_1_GPa_of_pressure": {"r²SCAN": 0.32, "HSE06": 0.33, "PBEsol": 0.28}, "range_of_the_methods_in_decades": 0.7}}}, "agreement_of_the_methods": "Each of the defect's volumes and slopes has 3 methods. Of the 11 that aren't close to zero, they agree on every sign, and their range is a median 13% of the largest size.", "series_in_r²SCAN": {"hydrostatic_pressure": {"volume_change_%": [-1.5, 0.0, 1.5], "pressure_GPa": [1.13, 0.0, -1.05], "lowest_form": {"mean_distance_from_Ti_to_its_4_nearest_Ga_Å": [2.654, 2.665, 2.675]}, "saddle": {"mean_distance_from_Ti_to_its_3_nearest_As_Å": [2.503, 2.513, 2.524]}, "barrier_eV": [1.396, 1.323, 1.253]}, "biaxial_strain_on_(0 0 1)_unless_another_is_named": {"strain_%": [-2.0, -1.0, 0.0, 1.0, 2.0], "stress_GPa": [-2.68, -1.29, 0.0, 1.2, 2.31], "volume_change_per_unit_strain": 1.15, "lowest_form": {"mean_distance_from_Ti_to_its_4_nearest_Ga_Å": [2.649, 2.657, 2.665, 2.672, 2.681]}, "saddle": {"plane": ["(0 1 0)", "(0 1 0)", null, "(0 0 1)", "(0 0 1)"], "mean_distance_from_Ti_to_its_3_nearest_As_Å": [2.496, 2.505, 2.513, 2.52, 2.527]}, "barrier_eV": [1.426, 1.372, 1.323, 1.255, 1.187]}, "uniaxial_stress_along_[1 1 0]_unless_another_is_named": {"strain_%": [-1.0, 0.0, 1.0], "stress_GPa": [-1.26, 0.0, 1.19], "volume_change_per_unit_strain": 0.56, "lowest_form": {"direction": ["[1 -1 0]", null, "[1 1 0]"], "mean_distance_from_Ti_to_its_4_nearest_Ga_Å": [2.661, 2.665, 2.669]}, "saddle": {"direction": ["[0 1 1]", null, "[1 -1 0]"], "mean_distance_from_Ti_to_its_3_nearest_As_Å": [2.511, 2.513, 2.518]}, "barrier_eV": [1.339, 1.323, 1.283]}}, "run_times": ["r²SCAN relaxation and search for lower states of the perfect supercell, in the DFT code (256 atoms): 281 s on 32 vCPUs (AMD EPYC).", "r²SCAN relaxation and search for lower states, in the DFT code (257 atoms): 2,317 s on 32 vCPUs (AMD EPYC).", "r²SCAN relaxations and searches for lower states under strain of the perfect supercell, in the DFT code, 6 runs (256 atoms): 476 to 864 s each on 32 vCPUs (AMD EPYC).", "r²SCAN relaxations and searches for lower states under strain, in the DFT code (257 atoms): 10,044 s on 32 vCPUs (AMD EPYC).", "r²SCAN saddle search and search for lower states, in the DFT code (257 atoms): 5,848 s on 32 vCPUs (AMD EPYC).", "r²SCAN saddle searches and searches for lower states under strain, in the DFT code (257 atoms): 13,445 s on 32 vCPUs (AMD EPYC).", "HSE06 relaxation and search for lower states of the perfect supercell, in the DFT code (256 atoms): 90 s on one H200.", "HSE06 relaxation and search for lower states, in the DFT code (257 atoms): 257 s on one H100.", "HSE06 saddle search and search for lower states, in the DFT code (257 atoms): 4,108 s on one H100.", "PBEsol relaxation and search for lower states of the perfect supercell, in the DFT code (256 atoms): 171 s on 32 vCPUs (AMD EPYC).", "PBEsol relaxation and search for lower states, in the DFT code (257 atoms): 1,235 s on 32 vCPUs (AMD EPYC 9755).", "PBEsol saddle search and search for lower states, in the DFT code (257 atoms): 791 s on 32 vCPUs (AMD EPYC)."]}